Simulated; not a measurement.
{"formula": "BaSi7P10", "space_group": "P1", "property": "point defect", "of": {"defect": "P vacancy", "site": ["P", "1a", 0.5436, 0.1678, 0.9136]}, "method": {"name": "r²SCAN supercell at one k-point, searched from several starting structures in PBEsol, corrected for its size, and set against HSE06's band edges", "program": "VASP 6.6.1, with our DFT code for the band edges and the permittivity, and pydefect 0.10.1 for the correction", "known_error": "Seven anion vacancies' levels were 0.6 eV from measured ones on average; formation energies were 0.5 eV off for Schottky and Frenkel pairs, nearly all in halides, and a like calculation of neutral oxygen vacancies was 0.8 eV off."}, "caution": "Some of these results are doubtful; see the notes after them.", "values": {"host_band_gap_eV": 1.38, "stable_charges": [1, 0, -1], "transition_levels": [{"charges": "+1/0", "above_valence_band_eV": 0.74, "below_conduction_band_eV": 0.64}, {"charges": "0/-1", "above_valence_band_eV": 1.14, "below_conduction_band_eV": 0.24}], "formation_energy_with_fermi_level_at_valence_band_top_eV": {"+1": 0.51, "0": 1.25, "-1": 2.39}, "formation_energy_with_fermi_level_in_mid_gap_eV": 1.2, "growth_for_these_energies": {"favours_the_defect": "most", "chemical_potentials_from_elements_at_0_K_eV": {"P": -0.39}, "in_equilibrium_with": ["elemental Si", "solid BaSiP₂ from Alexandria"]}, "opposite_growth": {"chemical_potentials_from_elements_at_0_K_eV": {"P": -0.03}, "in_equilibrium_with": ["solid SiP₂ from the Materials Project", "solid BaP₁₀ from the Materials Project"], "adds_to_formation_energy_eV": 0.36}, "unpaired_electrons": {"+1": 0, "0": 1, "-1": 0}, "capture_of_a_carrier": {"charge_before": 0, "captures": "hole", "zero_phonon_line_eV": 0.74, "relaxation_energy_eV": 0.23, "mean_phonon_energy_meV": 34, "huang_rhys_factor": 6.7, "classical_barrier_to_nonradiative_capture_eV": 0.28, "emission_peak_if_radiative_eV": 0.51, "emission_width_at_300_K_eV": 0.27}}, "structure": {"cell": {"a": 6.218, "b": 8.157, "c": 8.203, "alpha": 106.8, "beta": 98.75, "gamma": 105.32}, "sites": [["Ba", "1a", -0.002, 0.0011, 0.0004], ["Si", "1a", 0.0407, 0.825, 0.4482], ["Si", "1a", 0.2354, 0.586, 0.0878], ["Si", "1a", 0.4145, 0.2986, 0.7394], ["Si", "1a", 0.4861, 0.6427, 0.5236], ["Si", "1a", 0.5692, 0.0114, 0.3634], ["Si", "1a", 0.6651, 0.3833, 0.1722], ["Si", "1a", 0.9463, 0.4645, 0.6196], ["P", "1a", 0.1008, 0.3566, 0.8182], ["P", "1a", 0.2087, 0.7265, 0.6459], ["P", "1a", 0.2784, 0.092, 0.4575], ["P", "1a", 0.3527, 0.4327, 0.2535], ["P", "1a", 0.4493, 0.8453, 0.0837], ["P", "1a", 0.5436, 0.1678, 0.9136], ["P", "1a", 0.6659, 0.554, 0.7262], ["P", "1a", 0.7554, 0.9069, 0.5576], ["P", "1a", 0.8352, 0.255, 0.3486], ["P", "1a", 0.9178, 0.6393, 0.1659]], "relaxed_in": "r²SCAN", "starting_structure": "a calculated one from the Open Quantum Materials Database"}, "ground_state": {"method": "r²SCAN", "program": "our DFT code", "energy_above_hull_meV_per_atom": 0, "magnetic_order": "none"}, "notes_on_the_results": {"notes": ["Charges from +3 to −1 were calculated, in a supercell of 54 atoms whose images lie 9.6 Å apart. There, at one mean-value k-point, away from Γ, VASP relaxed 14 defect structures with PBEsol, and then, with r²SCAN, the best at each charge that the defect held. A relaxation stops, often at its first step in the second functional, once it is predicted to gain under 4 meV more in the first or 8 meV in the second, and that gain is counted. One that runs out of steps may have up to 50 meV left. The size correction (after Kumagai and Oba) uses a static permittivity of 13.2 to 14.4 by axis. Of two sites it is on the one that is lowest at a charge of +3, by 0.57 eV in PBEsol. Its other charges were started only there, and on another site its levels may differ. Of the ten sites that P has, only three were calculated.", "Aligned by the mean electrostatic potential, HSE06's valence-band top lies 0.29 eV below r²SCAN's, and its conduction-band bottom 0.09 eV above r²SCAN's, whose gap is 1.00 eV with the supercell's settings. Unless it is said below, a deep level stays put while those edges move, so its depth changes by that edge's shift.", "At a charge of +1, its 2 nearest Si (at first 2.19 Å away) move about 0.15 Å inwards. At a charge of 0, with one unpaired electron and 55% of the atoms' spin on two Si, its 2 nearest Si (at first 2.19 Å away) move about 0.2 Å inwards. At a charge of −1, its 2 nearest Si (at first 2.19 Å away) move by 0.1 to 0.4 Å inwards.", "At a charge of 0 the defect can capture a hole from the valence-band top, which frees 0.74 eV. The atoms then move, by 2.6 amu^½ Å in mass-weighted distance, and give 0.23 eV to phonons, so the emission peaks at 0.51 eV. Of that relaxation, 0.04 eV is the correction for the cell's size, mostly for the ions' polarisation beyond it. The motion and its forces are only those within the cell. By the forces that set off that motion, the phonons' mean energy is 34 meV, and so the Huang–Rhys factor is 6.7. That makes the band 0.21 eV wide at half its height in the cold, and 0.27 eV at 300 K. The two states' parabolas cross 0.28 eV up, which is the classical barrier to capture without light. Any error in HSE06's gap passes into these energies. Stiff modes rule the phonons' mean energy, so the Huang–Rhys factor is a lower bound. In our tests in GaN, this method's emission peaks were 0.15 to 0.9 eV too low.", "It didn't settle on every site, so a lower one may have been missed.", "The remaining notes are on the crystal's structure and ground state.", "At its size, the gap in r²SCAN is typically 20 to 40% too narrow, by our tests, and can be under half the real one."]}, "run_times": {"this_property": ["Our DFT code, r²SCAN single point (18 atoms, 36 k-points): 16 s on 4 vCPUs (AMD EPYC).", "Our DFT code, HSE06 single point with band energies (18 atoms, 45 k-points, bands at 5 k-points): 11 min on 32 vCPUs (AMD EPYC).", "Our DFT code, r²SCAN single point with band energies (18 atoms, 60 k-points, bands at 4 k-points): 9 s on 16 vCPUs (AMD EPYC).", "Our DFT code, r²SCAN DFPT Γ-point phonons, permittivity and Born charges with their ground state (18 atoms, 80 k-points, further k-points of its own for the field's response): 3.5 min on 16 vCPUs (AMD EPYC).", "pydefect, finite-size charge corrections, 15 runs: 2 to 3 s each on 4 vCPUs, summing to 33 s.", "Its runs, timed or not, include those on the perfect crystal, and any on an element, but not those behind its hull of competing phases."]}}